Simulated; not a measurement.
{"formula": "GeO2", "crystal": "rutile GeO2", "space_group": "P4_2/mnm", "property": "how much a point defect lowers the lattice thermal conductivity", "of": {"defect": "Cl on O's site", "site": "4f (0.3057, 0.3057, 0)", "charge": 1, "unpaired_electrons": 0, "guest's_distance_from_that_site_in_r²SCAN_Å": 0.09, "masses_amu": {"Cl": 35.4, "O": 16.0}, "1e20_per_cm3_as_percent_of_the_atoms": 0.094}, "series": ["Defects on O's site in rutile GeO2, at a charge of +1, as scatterers of heat", "Cl on O's site in rutile GeO2, at each charge, as a scatterer of heat", "Cl on O's site in different crystals, at a charge of +1, as a scatterer of heat"], "method": {"programs": "VASP 6.6.1 for the forces, phono3py 4.13 for three-phonon scattering and the Boltzmann equation, FourPhonon 1.3 for four-phonon scattering, and our own scripts for the sum over the three lowest branches, isotope scattering (by Tamura's formula), relaxations, force constants and T-matrix", "steps": ["The defect's spin and starting structure were taken from a separate search of ours in VASP, among several structures. By that search's energies in r²SCAN, set against HSE06's band edges, this is its stable charge for Fermi levels from 0 to 3.73 eV above the valence-band top, in a gap of 3.76 eV.", "It was relaxed in r²SCAN in supercells of 72 and 192 sites, and from r²SCAN's structure in HSE06 and in PBEsol in 72, each at that method's own lattice constants, in a uniform background charge. Its distances and stretching constants are given for the large supercell in r²SCAN, and for the small one in the other two.", "In each of those, force constants were calculated for the guest and its first neighbours, and for any far-moved or spin-bearing atoms and their neighbours, by moves of ±0.02 Å, with symmetry used for equivalent atoms. In r²SCAN's small supercell that was done for the nearest 17 atoms, out to about the second neighbours, and every method takes the outer ones' part from there. HSE06 and PBEsol take the change from the small supercell to the large one from r²SCAN. Further out, to about 8 Å, the change in the force constants comes from the defect's strain and the pure crystal's third-order constants.", "Each phonon's rate of scattering is the T-matrix's, which holds to all orders for one defect in an endless crystal (after Mingo and others, 2010). It's averaged over the defect's orientations, multiplied by the concentration, and added to the phonon's other rates. A rate that is given for a frequency is a weighted mean over the phonons within about 12% of it, each scaled to it as the fourth power (or within about 20% and as the square, for the pure crystal's). So near a sharp resonance it can be far from the rate at that very frequency. Mass and bonds interfere, so their separate parts don't add up to the whole. A resonance here is a frequency at which one scattering channel's phase shift rises through an odd multiple of π/2, where that channel scatters as strongly as it can. It may be sharp or very broad, and is counted only if the shift goes on by at least 0.1π before it falls back. The shifts are found with the crystal's spectrum smoothed over about 0.2% of its highest frequency, so a resonance that needs a sharper feature of that spectrum, such as a flat band's edge, isn't counted. In 200 tests on coarser grids of frequencies and wavevectors, 96% gave the same result within 3%. In the others the lowest resonance moved by up to 60%, or was found on only one grid.", "The pure crystal was relaxed in each method, at 0 K and with no thermal expansion. HSE06's was relaxed in r²SCAN with the hybrid's change in the forces and stress added, as found in a supercell of 72 atoms.", "Its harmonic force constants come from moving each atom by ±0.02 Å, in r²SCAN in a supercell of 192 atoms. HSE06's and PBEsol's are those, plus the method's own difference from r²SCAN in 72 atoms. Each supercell has one k-point, away from Γ, and a cutoff of 420 eV. The host's Ge has its d shell in the PAW core. The dipoles' long-range part has VASP's Born charges in PBEsol, and the electronic permittivity in r²SCAN from our DFT code. It's multiplied by 1.07 in HSE06 and 0.89 in PBEsol, as fitted to their distant force constants.", "Its third- and fourth-order constants were fitted to the forces in small, randomly shaken supercells, in r²SCAN and in PBEsol. HSE06 has no fit of its own. It takes r²SCAN's, with the third order multiplied by 0.98, the ratio of the two methods' cubic forces in one shaken supercell.", "The conductivity is the lattice's alone, with three-phonon, four-phonon and natural isotope scattering, and is a mean over directions unless one is named. Relaxation times were summed over a mesh of 5,625 wavevectors, except in the three lowest branches, which our own script summed over 6,000 distinct ones that crowd towards Γ. There the three- and four-phonon rates are interpolated, with the three-phonon ones near Γ calculated on meshes two and four times as fine. For longer waves than were calculated, both are taken to fall as the square of the frequency. What the full solution of the Boltzmann equation adds to the relaxation times' result was taken from a mesh of 1,053 wavevectors, and the tunnelling between branches was added."], "known_error": "This method missed our pass mark against measurements at 300 K. For 11 impurities that give few free carriers, r²SCAN's added thermal resistivity is typically off by a factor of 1.6, either way, where the mark was 1.5. The worst three are off by 2.5 to 3, and the conductivity itself typically by 22%. Of 21 pairs of their samples that differ clearly, 15 are in the right order. A twelfth impurity gave no result. No oxide is in that check. It's much worse for dopants that give free carriers. For five in Si, 3C-SiC and GaN, the measured added resistivity is typically four times r²SCAN's, and can be far more, probably because the carriers' own scattering is left out. So these values aren't those of a crystal with that many free carriers. The change in the force constants is cut off beyond the nearest atoms, in every method alike. Against r²SCAN's own forces for a frozen sound wave, on ten dopants, that put the bonds' part of the scattering off by about 10% in the middle of the acoustic band, and by a typical factor of 1.5 (2.7 at worst) at the lowest frequencies tested, either way. Against published calculations of 12 defects, r²SCAN's added resistivity is within 40% for nine. For three shallow dopants it's about two to four times smaller than theirs, which we haven't explained."}, "results": {"r²SCAN": {"mean_conductivity_at_300_K_without_free_carriers_W_per_m_K": {"pure": 53.2, "1e17 per cm³": 53.2, "1e18 per cm³": 52.9, "1e19 per cm³": 51.1, "1e20 per cm³": 42.7, "1e21 per cm³": 22.0}, "defects_per_cm3_that_lower_it_by": {"a tenth": 3.5e+19, "half": 6.3e+20}, "with_1e20_defects_per_cm3": {"fall_at_300_K_percent": 20, "added_thermal_resistivity_at_300_K_m_K_per_kW": 4.6, "conductivity_at_300_K_with_part_of_the_scattering_W_per_m_K": {"the change of mass alone": 51.5, "the change of the bonds alone": 41.8}, "other_conductivities_W_per_m_K": {"across c, at 300 K": {"pure": 44.8, "with_defects": 35.4}, "along c, at 300 K": {"pure": 69.9, "with_defects": 57.3}, "at 200 K": {"pure": 94.8, "with_defects": 67.1}, "at 400 K": {"pure": 36.8, "with_defects": 31.3}, "at 600 K": {"pure": 22.9, "with_defects": 20.5}, "with boundaries that limit free paths to 20 nm, at 300 K": {"pure": 15.3, "with_defects": 13.8}, "with boundaries that limit free paths to 100 nm, at 300 K": {"pure": 28.5, "with_defects": 24.0}, "with boundaries that limit free paths to 1000 nm, at 300 K": {"pure": 43.2, "with_defects": 34.6}}, "below_which_half_of_the_heat_is_carried_by_relaxation_times_at_300_K": {"frequency_THz": {"pure": 4.1}, "free_path_nm": {"pure": 68}}, "mean_scattering_rates_of_phonons_at_300_K_per_ns": {"1.5 THz": {"by_the_defects": 7.1, "by_their_mass_alone": 0.011, "by_their_bonds_alone": 3.1, "in_the_pure_crystal": 12}, "2 THz": {"by_the_defects": 170, "by_their_mass_alone": 0.036, "by_their_bonds_alone": 11, "in_the_pure_crystal": 22}, "3 THz": {"by_the_defects": 7.7, "by_their_mass_alone": 0.19, "by_their_bonds_alone": 130, "in_the_pure_crystal": 47}, "4 THz": {"by_the_defects": 15, "by_their_mass_alone": 0.63, "by_their_bonds_alone": 17, "in_the_pure_crystal": 77}, "6 THz": {"by_the_defects": 56, "by_their_mass_alone": 13, "by_their_bonds_alone": 59, "in_the_pure_crystal": 200}, "8 THz": {"by_the_defects": 50, "by_their_mass_alone": 27, "by_their_bonds_alone": 53, "in_the_pure_crystal": 260}}}, "the_guest's_neighbours": [{"to": "3 Ge", "distance_Å": 2.19, "stretching_constant_eV_per_Å2": 10.1}], "O's_neighbours_in_the_pure_crystal": [{"to": "2 Ge", "distance_Å": 1.89, "stretching_constant_eV_per_Å2": 8.7}, {"to": "1 Ge", "distance_Å": 1.91, "stretching_constant_eV_per_Å2": 6.1}], "principal_stiffnesses_against_moving_that_atom_alone_eV_per_Å2": {"Cl": [2.5, 20.9, 35.0], "O in the pure crystal": [7.6, 22.4, 30.5]}}, "HSE06": {"mean_conductivity_at_300_K_without_free_carriers_W_per_m_K": {"pure": 51.7, "1e17 per cm³": 51.6, "1e18 per cm³": 51.3, "1e19 per cm³": 49.6, "1e20 per cm³": 41.8, "1e21 per cm³": 22.0}, "defects_per_cm3_that_lower_it_by": {"a tenth": 3.7e+19, "half": 6.7e+20}, "with_1e20_defects_per_cm3": {"fall_at_300_K_percent": 19, "added_thermal_resistivity_at_300_K_m_K_per_kW": 4.6, "conductivity_at_300_K_with_part_of_the_scattering_W_per_m_K": {"the change of mass alone": 50.1, "the change of the bonds alone": 41.0}, "other_conductivities_W_per_m_K": {"across c, at 300 K": {"pure": 43.1, "with_defects": 34.3}, "along c, at 300 K": {"pure": 68.7, "with_defects": 56.8}, "at 200 K": {"pure": 91.6, "with_defects": 65.7}, "at 400 K": {"pure": 35.8, "with_defects": 30.6}, "at 600 K": {"pure": 22.4, "with_defects": 20.2}, "with boundaries that limit free paths to 20 nm, at 300 K": {"pure": 15.3, "with_defects": 13.7}, "with boundaries that limit free paths to 100 nm, at 300 K": {"pure": 27.9, "with_defects": 23.7}, "with boundaries that limit free paths to 1000 nm, at 300 K": {"pure": 42.1, "with_defects": 34.0}}, "below_which_half_of_the_heat_is_carried_by_relaxation_times_at_300_K": {"frequency_THz": {"pure": 4.1}, "free_path_nm": {"pure": 66}}, "mean_scattering_rates_of_phonons_at_300_K_per_ns": {"1.5 THz": {"by_the_defects": 6.6, "by_their_mass_alone": 0.011, "by_their_bonds_alone": 2.7, "in_the_pure_crystal": 13}, "2 THz": {"by_the_defects": 200, "by_their_mass_alone": 0.035, "by_their_bonds_alone": 10, "in_the_pure_crystal": 22}, "3 THz": {"by_the_defects": 6.2, "by_their_mass_alone": 0.18, "by_their_bonds_alone": 110, "in_the_pure_crystal": 49}, "4 THz": {"by_the_defects": 17, "by_their_mass_alone": 0.6, "by_their_bonds_alone": 18, "in_the_pure_crystal": 82}, "6 THz": {"by_the_defects": 57, "by_their_mass_alone": 11, "by_their_bonds_alone": 59, "in_the_pure_crystal": 220}, "8 THz": {"by_the_defects": 50, "by_their_mass_alone": 28, "by_their_bonds_alone": 53, "in_the_pure_crystal": 270}}}, "the_guest's_neighbours": [{"to": "1 Ge", "distance_Å": 2.17, "stretching_constant_eV_per_Å2": 9.7}, {"to": "2 Ge", "distance_Å": 2.18, "stretching_constant_eV_per_Å2": 10.7}], "O's_neighbours_in_the_pure_crystal": [{"to": "2 Ge", "distance_Å": 1.88, "stretching_constant_eV_per_Å2": 8.5}, {"to": "1 Ge", "distance_Å": 1.91, "stretching_constant_eV_per_Å2": 5.4}], "principal_stiffnesses_against_moving_that_atom_alone_eV_per_Å2": {"Cl": [2.5, 20.9, 34.8], "O in the pure crystal": [7.9, 22.5, 30.4]}}, "PBEsol": {"no_result": "Its force constants in PBEsol, in the small supercell, leave one distortion unstable, but relaxing along that gained under 1 meV. So either its well is too flat for these force constants to resolve, or the single k-point has softened it, and no harmonic scattering rates can be given."}}, "structure": {"host": {"cell_in_Å": {"r²SCAN": {"a": 4.421, "c": 2.888}, "HSE06": {"a": 4.417, "c": 2.879}, "PBEsol": {"a": 4.449, "c": 2.909}}, "sites_in_r²SCAN": [["Ge", "2a", 0.0, 0.0, 0.0], ["O", "4f", 0.3057, 0.3057, 0.0]], "starting_structure": "a measured one from the Crystallography Open Database"}, "the_guest's_place_in_r²SCAN_as_fractions_of_the_cell": [0.292, 0.292, 0.0], "nearby_atoms_in_r²SCAN_in_Å_from_the_guest_with_x_along_a_and_y_in_the_plane_of_a_and_b": [["Cl", 0.0, 0.0, 0.0], ["Ge", -1.54, -1.54, 0.0], ["Ge", 1.06, 1.06, 1.59], ["Ge", 1.06, 1.06, -1.59], ["O", 1.8, 1.8, 0.0], ["O", -0.51, -2.21, 1.44], ["O", -2.21, -0.51, 1.44], ["O", -0.51, -2.21, -1.44], ["O", -2.21, -0.51, -1.44], ["O", -0.38, 2.3, 1.47], ["O", 2.31, -0.38, 1.47], ["O", -0.38, 2.31, -1.47], ["O", 2.31, -0.38, -1.47], ["O", 0.09, 0.09, 2.9], ["O", 0.09, 0.09, -2.9], ["O", 1.75, -2.6, 0.0], ["O", -2.6, 1.75, 0.0]]}, "notes": {"on all the methods": ["These values are for this defect alone, spread at random, with no clusters or precipitates. The higher concentrations may be far more than the crystal can dissolve.", "A charged defect comes with free carriers or with other defects that balance its charge, and their own scattering is left out, as is any heat that carriers conduct. For a shallow dopant, the free carriers can scatter more than the dopant does.", "The charge's pull on the ions is included only within the supercell. In 16 tests in r²SCAN, carrying it on to 11 Å by Coulomb's law typically raised the added resistivity by about 10% (from −4 to +21%), so it's probably a little low here, unless other charges screen that pull. The rates at the lowest frequencies typically rose by half, and at most nearly threefold, while some others fell. In 56 more tests it moved the lowest resonance by over 10% in about a tenth, and at most by a factor of two.", "Spin–orbit coupling is left out.", "In r²SCAN, the added resistivity at 1e20 per cm³ changes by 1.2% without the finest mesh of wavevectors, by relaxation times, and by 2.8% if the second neighbours' own force constants come from the strain alone.", "The pure crystal's own force constants and scattering rates were calculated once beforehand, in 280 core-hours, which the runs below leave out.", "VASP prints its BRMIX warning once in a charged cell's first, rough run, since that starts from neutral atoms' density. That one is harmless."], "on r²SCAN": ["The guest is held so loosely that it would move by 0.18 Å (root mean square) along its softest direction at 300 K, against 0.07 Å in the pure crystal. Harmonic force constants describe that poorly, so these values are rough."], "on HSE06": ["The guest is held so loosely that it would move by 0.19 Å (root mean square) along its softest direction at 300 K, against 0.07 Å in the pure crystal. Harmonic force constants describe that poorly, so these values are rough."]}, "run_times": ["r²SCAN relaxation in VASP (72 atoms): 487 s on 16 vCPUs (Intel Xeon).", "r²SCAN force constants in VASP (72 atoms): 1,485 s on 16 vCPUs (AMD EPYC).", "the change in the force constants, and the supercell's stability, 5 runs: 1 to 2 s each on 4 vCPUs (AMD EPYC, Intel Xeon).", "r²SCAN relaxation in VASP (192 atoms): 868 s on 32 vCPUs (Intel Xeon).", "r²SCAN force constants in VASP, 5 runs (192 atoms): 1,120 to 1,677 s each on 32 vCPUs (AMD EPYC, Intel Xeon).", "the T-matrix, and the Boltzmann equation in phono3py, 2 runs: 184 to 231 s each on 16 vCPUs (AMD EPYC, Intel Xeon).", "the scattering's phase shifts, for any resonances, 2 runs: 60 to 77 s each on 16 vCPUs (AMD EPYC).", "HSE06 relaxation in VASP (72 atoms): 631 s on 16 vCPUs (AMD EPYC).", "HSE06 force constants in VASP (72 atoms): 2,914 s on 16 vCPUs (AMD EPYC).", "PBEsol relaxation in VASP, 2 runs (72 atoms): 154 to 156 s each on 16 vCPUs (AMD EPYC, Intel Xeon).", "PBEsol force constants in VASP, 2 runs (72 atoms): 156 to 396 s each on 16 vCPUs (AMD EPYC, Intel Xeon)."]}